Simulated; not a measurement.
{"formula": "BiSbO4", "space_group": "C2/c", "property": "point defect", "of": {"defect": "Si on Sb's site"}, "method": {"name": "r²SCAN supercell at one k-point, searched from several starting structures in PBEsol, relaxed in VASP, given its energies by single points in our DFT code, corrected for its size, and set against HSE06's band edges", "program": "VASP 6.6.1 for the supercells' structures, with our DFT code for their energies, our DFT code for the band edges and the permittivity, our DFT code for the search for higher spins, and pydefect 0.10.1 for the correction", "known_error": "Twenty-four acceptors' levels were 0.26 eV from measured ones on average, and mostly too deep, and localised holes were up to 0.8 eV too deep; formation energies were 0.5 eV off for Schottky and Frenkel pairs, nearly all in halides, and a like calculation of neutral oxygen vacancies was 0.8 eV off. All those tests but the oxygen vacancies' had VASP's energies for the supercells, and not our DFT code's. For those energies the cells weren't relaxed again in our DFT code, which would usually change the energies only slightly. A capture's relaxation and emission peak are more sensitive to that."}, "notes": ["Charges from +3 to −1 were calculated, in a supercell of 60 atoms whose images lie 9.5 Å apart. There, at one mean-value k-point, away from Γ, VASP relaxed 19 defect structures with PBEsol, and then, with r²SCAN, the best at each charge that the defect held. A relaxation stops, often at its first step in the second functional, once it is predicted to gain under 4 meV more in the first or 8 meV in the second, and that gain is counted. One that runs out of steps may have up to 50 meV left. The size correction (after Kumagai and Oba) uses a static permittivity of 15 to 25 by axis.", "O₂ is taken as no richer than at 1000 K and 1 bar, and all else is at 0 K.", "Its structure at a charge of +1 isn't described here, and may differ by bonds that are broken or made. Only the nearest neighbours are listed, so longer bonds may be left out. In such a compound of Bi, HSE06's gap may be too wide as well as too narrow, and the levels' depths err with it. The edges' error also passes into the formation energies of charged states, and of those with a shallow or localised carrier.", "The remaining notes are on the crystal's structure and ground state.", "With spin–orbit coupling a gap in r²SCAN is usually too narrow, so it needn't be nearer the real one than the gap without."], "caution": "Some of these results are doubtful; see the notes after them.", "values": {"host_band_gap_eV": 4.29, "stable_charges": null, "transition_levels": [{"charges": "+2/+1", "above_valence_band_eV": null, "below_conduction_band_eV": null}, {"charges": "+1/0", "above_valence_band_eV": null, "below_conduction_band_eV": null}, {"charges": "0/-1", "above_valence_band_eV": 1.26, "below_conduction_band_eV": 3.04, "kind": "hole localised at the defect"}], "formation_energy_with_fermi_level_at_valence_band_top_eV": {"+2": null, "+1": null, "0": 3.21, "-1": 4.47}, "formation_energy_with_fermi_level_in_mid_gap_eV": 2.32, "growth_for_these_energies": {"favours_the_defect": "most", "chemical_potentials_from_elements_at_0_K_eV": {"Si": -6.86, "Sb": -2.79}, "in_equilibrium_with": ["O₂ gas at 1000 K and 1 bar", "solid SiO₂ from the Materials Project", "solid Bi₄Si₃O₁₂ from the Materials Project"]}, "unpaired_electrons": {"+2": null, "+1": 0, "0": 1, "-1": 0}, "capture_of_a_carrier": {"charge_before": 0, "captures": "electron", "zero_phonon_line_eV": 3.04, "relaxation_energy_eV": 1.12, "mean_phonon_energy_meV": 54, "huang_rhys_factor": 20.9, "classical_barrier_to_nonradiative_capture_eV": 0.81, "emission_peak_if_radiative_eV": 1.91, "emission_width_at_300_K_eV": 0.66}}, "structure": {"cell": {"a": 12.056, "b": 4.917, "c": 5.507, "beta": 104.96}, "sites": [["Bi", "4e", 0, 0.2379, 0.25], ["Sb", "4c", 0.25, 0.25, 0], ["O", "8f", 0.0963, 0.0921, 0.9614], ["O", "8f", 0.1879, 0.4599, 0.6828]], "relaxed_in": "r²SCAN", "starting_structure": "a measured one from the Crystallography Open Database"}, "ground_state": {"method": "r²SCAN", "program": "our DFT code", "energy_above_hull_meV_per_atom": 0, "magnetic_order": "none"}, "notes_on_the_results": {"notes": ["Aligned by the mean electrostatic potential, HSE06's valence-band top lies 0.77 eV below r²SCAN's, and its conduction-band bottom 0.23 eV above r²SCAN's, whose gap is 3.29 eV with the supercell's settings. These values leave out spin–orbit coupling, which narrows the ground state's gap by 0.19 eV. Unless it is said below, a deep level stays put while those edges move, so its depth changes by that edge's shift.", "The formation energies and levels are from single points in our DFT code with r²SCAN, at the same k-point, on the structures that VASP relaxed: the perfect cell's and the defect's at charges of +3, +2, +1, 0 and −1, and also as the trapped hole distorts it. The elements' energies are our DFT code's too, as the chemical potentials are. The structures, the spins, the orbitals that decide which states count and the relaxation that follows a capture are VASP's. So are r²SCAN's own gap and band edges above, and the energy by which the perfect crystal traps a carrier, which therefore compares only roughly with the energies here.", "At the level (0/−1) the hole is localised on a single O (one with 1 Sb and 1 Si neighbours). Its energy is taken from the orbital that it empties, in the distorted cell with that orbital filled, since r²SCAN would spread it out, and moves with the valence-band top from r²SCAN to HSE06.", "At a charge of −1, it has 6 O at 1.79 to 1.87 Å, where Sb had 6 O at 1.97 to 2.00 Å. At a charge of +2, with one unpaired electron and 78% of the atoms' spin on two O, it has 5 O at 1.64 to 1.97 Å, where Sb had 6 O at 1.97 to 2.00 Å (of which 1 O is now 2.62 Å away), and lies 0.5 Å off the site, and one O atom has moved 1.6 Å off its site, and two O have formed a bond of 1.43 Å. At a charge of 0 the defect has the localised hole. 71% of its orbital is on one O, with 16% in all on two more O nearby. The first O's bond to Si, of 1.86 Å, lengthens by 0.06 Å, and its bond to Sb, of 2.00 Å, lengthens by 0.11 Å.", "Where a closed shell's last filled and first empty orbitals lay close in energy and were at least partly localised, our DFT code relaxed it in r²SCAN both without spin and as a triplet. For the charge of +3, where they lay 0.18 eV apart, the triplet was then relaxed in VASP too, and there it lies 0.26 eV lower than the closed shell, and so takes its place. No state with opposed spins and no net moment was sought.", "At a charge of 0 the defect can capture an electron from the conduction-band bottom, which frees 3.04 eV. The atoms then move, by 4.3 amu^½ Å in mass-weighted distance, and give 1.12 eV to phonons, so the emission peaks at 1.91 eV. Of that relaxation, 0.35 eV is the correction for the cell's size, mostly for the ions' polarisation beyond it. The motion and its forces are only those within the cell. By the forces that set off that motion, the phonons' mean energy is 54 meV, and so the Huang–Rhys factor is 21. That makes the band 0.58 eV wide at half its height in the cold, and 0.66 eV at 300 K. The two states' parabolas cross 0.81 eV up, which is the classical barrier to capture without light. Any error in HSE06's gap passes into these energies. Stiff modes rule the phonons' mean energy, so the Huang–Rhys factor is a lower bound. In our tests in GaN, this method's emission peaks were 0.15 to 0.9 eV too low.", "This method gives each carrier all of its band edge's move from r²SCAN to HSE06, or none of it, though a carrier may really take a part. Carriers that several atoms near the defect share are given none, which may leave the calculated state too low at a charge of +3 and +2. So the energy at a charge of +3 turns on that, and isn't settled.", "The closed shell at a charge of +1 came out unstable beside a stable open one, from whose structure it wasn't started. So a lower form or spin of it may have been missed, and its energy and levels aren't settled. By this method a hole also traps itself in the perfect crystal, by 0.43 eV, so no more than the rest of its depth binds it to the defect.", "These numbers aren't settled, and are only for information. With the Fermi level at the valence-band top, the formation energy came out at 1.06 eV at a charge of +3 and 2.25 eV at +1.", "With two or more holes, this defect may have a lower structure than the search found, since two O atoms can then bond, and not every pair was tried. So the values that this is likeliest to change aren't given, and the others are for the structures that were found.", "The remaining notes are on the crystal's structure and ground state.", "Without spin–orbit coupling, a wide gap in r²SCAN of an oxide of Bi is typically within about 10% of the measured edge of absorption."]}, "run_times": {"this_property": ["Our DFT code, r²SCAN single point, 8 runs: from 7 s (12 atoms, 60 k-points) to 81 s (60 atoms, 1 k-point, spin-polarised) on 4 vCPUs, summing to 6.1 min.", "Our DFT code, HSE06 single point with band energies (12 atoms, 48 k-points, bands at 1 k-point): 37 s on 16 vCPUs (AMD EPYC).", "Our DFT code, r²SCAN single point with band energies, 2 runs (12 atoms, 120 k-points): 11 s (bands at 4 k-points) and 15 s (bands at 15 k-points) on 4 vCPUs.", "Our DFT code, r²SCAN DFPT Γ-point phonons, permittivity and Born charges with their ground state (12 atoms, 60 k-points, further k-points of its own for the field's response): 15 s on 16 vCPUs (AMD EPYC).", "pydefect, finite-size charge corrections, 32 runs: 2 to 4 s each on 4 vCPUs (AMD EPYC), summing to 83 s.", "Our DFT code, r²SCAN relaxation of a supercell's atoms, to compare its spins, 2 runs (60 atoms, 1 k-point): 2.0 min (4 steps) and 7.5 min (spin-polarised, 7 steps) on 4 vCPUs (Intel Xeon).", "Its runs, timed or not, include those on the perfect crystal, and any on an element, but not those behind its hull of competing phases."]}}